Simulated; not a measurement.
{"formula": "NdRh3C", "space_group": "Pm-3m", "property": "surface energy and work function", "of": {"face": "(1 0 0)", "terminations": ["NdRh, with Rh2C at 2.10 Å beneath it as cut", "Rh2C, with NdRh at 2.10 Å beneath it as cut"]}, "method": {"name": "r²SCAN on a slab", "program": "our DFT code", "known_error": "In our r²SCAN tests, work functions were 0.2 eV too low on average and up to 0.7 (37 faces of 16 crystals), and five elements' mean surface energies within 21% of measurement; compounds' are untested."}, "notes": ["The surface stress is rough: in our test on one face of a metal, it went from 0.8 to 1.9 N/m with the mesh and the thickness.", "The cut breaks 22.6 Nd–Rh (2.97 Å), 22.6 Rh–Rh (2.97 Å) and 5.7 Rh–C (2.10 Å) bonds per nm², for the two new faces together.", "The slab's two sides differ, so its energy and stress are their means, and any pair of numbers is in the order of the terminations.", "The slab is bare and stoichiometric. A learned potential (PET-OMat) chose its cut and starting positions, from which r²SCAN relaxed it, with its middle held. A reconstruction may have been missed, and no other thickness was tried.", "The remaining notes are on the crystal's structure and ground state.", "Nd is calculated as trivalent, with its 4f electrons held in the core, so their moment and levels are left out. Its PAW file is pslibrary's, regenerated with an added f projector that was set by agreement with VASP."], "values": {"mean_surface_energy_J_per_m2": 1.71, "work_function_eV": [3.26, 5.25], "mean_tensile_surface_stress_averaged_over_directions_N_per_m": 3.7, "outer_atoms_move_out_from_slab_middle_A": [{"Nd": 0.13, "Rh": -0.15}, {"Rh": -0.09, "C": 0.01}]}, "structure": {"cell": {"a": 4.204}, "sites": [["Nd", "1a", 0, 0, 0], ["Rh", "3c", 0, 0.5, 0.5], ["C", "1b", 0.5, 0.5, 0.5]], "relaxed_in": "r²SCAN", "starting_structure": "a calculated one from the Materials Project", "slab": {"atoms": 20, "thickness_A": 16.8, "surface_cell": {"a": 4.2, "b": 4.2, "gamma": 90.0}}}, "ground_state": {"method": "r²SCAN", "program": "our DFT code", "energy_above_hull_meV_per_atom": 0, "magnetic_order_without_4f_moments": "none"}, "run_times": {"this_property": ["The learned potential PET-OMat, first guess at the structure, which DFT may not use (5 atoms): 12 s on 4 vCPUs (AMD EPYC).", "The learned potential PET-OMat, screening and relaxations of candidate slabs, 3 runs (at most 112 atoms): from 25 s (1 face) to 1.7 min (7 faces) on 16 vCPUs, summing to 2.8 min.", "Our DFT code, r²SCAN relaxation in a fixed cell, 4 runs (cell with vacuum): from 29 s (20 atoms, 81 k-points, 6 steps) to 1.7 min (60 atoms, 28 k-points, 7 steps) on 16 vCPUs (AMD EPYC), summing to 4.0 min.", "Our DFT code, r²SCAN single point, 6 runs: from 20 s (10 atoms, 1,540 k-points) to 2.0 min (60 atoms, 60 k-points, cell with vacuum) on 16 vCPUs (AMD EPYC), summing to 5.5 min.", "Our DFT code, r²SCAN single point, 2 runs (5 atoms): 16 s (2,704 k-points) and 40 s (2,700 k-points) on 4 vCPUs (AMD EPYC).", "Together these used 3.4 vCPU-hours.", "These runs were for 4 cuts of its faces together."]}}